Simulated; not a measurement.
{"material": "amorphous Al₄₆Hf₁₉La₁₈Zr₁₇ oxide", "family": "amorphous high-κ oxides", "design": {"base": "Al", "second": "Hf", "second_percent": 19, "third": "Zr", "third_percent": 17, "fourth": "La", "fourth_percent": 18, "nitrogen": 0}, "nominal_atomic_percent": {"Al": 17.16, "Hf": 7.09, "La": 6.72, "O": 62.69, "Zr": 6.34}, "method": "One cell of this glass, which learned potentials quenched from the melt and DFT then relaxed. One cell's values scatter about the glass's. Springs kept the hot anions from pairing. So fast a quench leaves more disorder than a real glass has, and the composition may really crystallise or unmix. VASP then calculated the cells in r²SCAN+rVV10 at one k-point, without spin. A cell counts as relaxed if no force is over 0.15 eV/Å. A learned potential proposes how the ions follow a strain or a field, and directions in which it slides are pinned. That can leave one cell's modulus a fifth too high. The moduli are Voigt's averages, an upper bound. Neighbours are counted within 1.32 times the cation's usual distance to its three nearest anions, and their means are over the cations. The mean bond length averages each kind of bond's median. The formation energy is from the elements' crystals and molecules, whose runs had their own cutoff and k-meshes, with no correction. The electrons' responses are plain r²SCAN's. The spectrum is of independent electrons on a finer mesh, with the empty bands raised by HSE06's shift. Tauc's line is fitted where α is 30,000 to 200,000 per cm, and no gap is given where it ends well below the cells' lowest transitions. The index is at 633 nm, from ε∞ in a finite field, with that spectrum's dispersion.", "check_against_measurements": {"summary": "Against measurements on dense films and bulk glasses of oxides and oxynitrides, this method's mean error, and its root-mean-square error in a change, were: density 1% low and 5% (45 cases); Young's modulus 18% low and 21% (29 cases); index 1% high and 3% (34 cases); dielectric constant κ 3% low and 37% (76 cases); Tauc gap 13% low and 23% (31 cases, and 1 with no value). Over amorphous materials of all sorts, they were 1% high and 2% for 50 bond lengths, and 1% high and 13% for 53 coordination numbers. No formation energy or thermal conductivity was compared.", "properties": {"density": {"bar": "met", "least_change_taken_as_resolved": "12%"}, "Young's modulus": {"bar": "missed, with an error in a change of 21% (23% among films), against a bar of 11% and 64% for predicting no change", "least_change_taken_as_resolved": "26%"}, "refractive index": {"bar": "missed, with an error in a change of 4.1% among films, against a bar of 3.5% and 19% for predicting no change", "least_change_taken_as_resolved": "7%"}, "dielectric constant κ": {"bar": "missed, with an error in a change of 37% (45% among films), against a bar of 15% and 90% for predicting no change", "least_change_taken_as_resolved": "57%"}, "Tauc gap": {"bar": "missed, with an error in a change of 23%, against a bar of 9% and 39% for predicting no change", "least_change_taken_as_resolved": "26%"}, "mean bond length": {"bar": "missed, with an error in a change of 2.7% among films, against a bar of 2% and 22% for predicting no change", "least_change_taken_as_resolved": "4%"}, "mean coordination number": {"bar": "missed, with an error in a change of 13% (15% among films), against a bar of 10% and 69% for predicting no change", "least_change_taken_as_resolved": "17%"}}}, "atoms_in_the_cell": {"Al": 17, "Hf": 7, "La": 7, "O": 64, "Zr": 7}, "density_g_per_cm3": 5.466, "youngs_modulus_gpa": 105.646, "mean_coordination": 5.605, "mean_bond_length_angstrom": 2.092, "formation_energy_ev_per_atom": -3.513, "bulk_modulus_gpa": 88.662, "shear_modulus_gpa": 40.589, "failures": [], "structure_from_the_learned_potential": {"cubic_cell_side_angstrom": 10.973, "positions_angstrom": {"Al": [[5.37, 3.854, 9.236], [5.296, 10.289, 3.799], [7.261, 3.393, 6.955], [9.416, 6.162, 5.406], [6.478, 4.789, 4.145], [6.76, 10.457, 6.778], [5.29, 8.013, 8.366], [0.666, 6.696, 7.586], [10.625, 2.433, 10.885], [2.084, 0.857, 0.268], [5.865, 6.417, 10.951], [4.695, 1.781, 0.343], [4.493, 10.561, 9.33], [3.075, 5.493, 0.896], [5.705, 4.032, 1.528], [10.837, 8.576, 9.768], [8.968, 9.12, 3.954]], "Hf": [[0.132, 5.969, 0.155], [2.462, 3.947, 8.886], [3.729, 5.654, 6.09], [6.338, 7.738, 5.602], [9.584, 4.13, 8.492], [3.313, 2.809, 3.27], [1.483, 0.537, 8.215]], "La": [[10.215, 3.467, 2.852], [1.328, 10.597, 4.717], [1.142, 3.57, 5.708], [4.27, 1.59, 6.39], [6.726, 9.533, 1.158], [7.583, 1.03, 9.621], [2.733, 8.677, 1.335]], "O": [[5.414, 0.285, 10.678], [8.498, 2.152, 3.831], [4.563, 9.381, 2.524], [1.537, 8.598, 3.349], [3.278, 1.544, 1.385], [6.518, 3.531, 5.429], [10.76, 2.041, 4.776], [10.165, 10.471, 3.548], [7.681, 4.864, 7.863], [8.189, 5.425, 4.288], [9.385, 5.737, 9.798], [8.607, 10.597, 0.193], [5.929, 4.661, 10.733], [6.142, 2.348, 1.152], [2.662, 10.75, 6.894], [1.139, 1.861, 10.142], [0.501, 3.816, 8.391], [6.725, 8.711, 7.542], [10.94, 8.369, 0.493], [9.282, 2.593, 9.769], [7.287, 8.093, 3.858], [6.933, 1.016, 5.72], [10.77, 5.199, 4.653], [6.249, 6.841, 9.272], [10.311, 1.481, 1.335], [6.783, 5.195, 2.327], [0.204, 10.104, 9.008], [8.286, 0.013, 7.716], [1.302, 10.583, 1.178], [9.89, 7.56, 4.27], [3.568, 3.784, 5.274], [2.357, 6.291, 4.817], [5.448, 6.047, 4.879], [4.094, 2.821, 9.968], [10.09, 6.058, 1.987], [0.301, 8.235, 6.76], [5.456, 0.076, 7.94], [6.326, 2.72, 8.293], [0.709, 7.097, 9.324], [2.06, 5.082, 10.491], [4.626, 7.323, 6.913], [1.733, 6.405, 1.662], [4.27, 4.601, 8.059], [10.111, 5.819, 7.148], [5.418, 3.453, 3.314], [7.128, 7.265, 0.835], [6.823, 10.862, 3.062], [2.374, 1.589, 4.64], [8.949, 2.803, 6.906], [1.589, 3.719, 3.187], [2.868, 0.105, 9.783], [2.377, 2.314, 7.613], [10.81, 4.044, 0.536], [4.672, 0.965, 4.066], [5.649, 9.658, 5.411], [8.678, 9.892, 5.56], [4.479, 8.867, 9.594], [8.127, 7.094, 6.349], [8.843, 8.83, 2.163], [4.254, 6.756, 0.582], [2.047, 5.565, 7.377], [3.901, 4.186, 1.626], [10.892, 0.303, 6.705], [9.275, 8.396, 8.904]], "Zr": [[9.163, 1.181, 5.574], [8.246, 6.738, 2.524], [8.111, 6.812, 8.396], [0.846, 6.722, 3.575], [9.851, 9.57, 7.284], [10.204, 10.323, 1.468], [6.585, 1.809, 3.767]]}}, "structure_relaxed_by_dft": {"cubic_cell_side_angstrom": 10.968, "positions_angstrom": {"Al": [[5.377, 3.856, 9.217], [5.285, 10.303, 3.802], [7.262, 3.365, 6.936], [9.41, 6.163, 5.402], [6.478, 4.804, 4.139], [6.758, 10.459, 6.784], [5.285, 8.008, 8.37], [0.666, 6.69, 7.574], [10.617, 2.428, 10.884], [2.073, 0.856, 0.269], [5.876, 6.412, 10.944], [4.689, 1.793, 0.356], [4.493, 10.559, 9.346], [3.066, 5.485, 0.889], [5.703, 4.042, 1.527], [10.816, 8.571, 9.772], [8.964, 9.114, 3.968]], "Hf": [[0.123, 5.957, 0.141], [2.464, 3.955, 8.873], [3.748, 5.65, 6.09], [6.327, 7.754, 5.606], [9.577, 4.103, 8.469], [3.308, 2.837, 3.281], [1.477, 0.534, 8.215]], "La": [[10.2, 3.479, 2.855], [1.353, 10.561, 4.736], [1.15, 3.579, 5.714], [4.274, 1.586, 6.396], [6.721, 9.537, 1.179], [7.579, 1.03, 9.625], [2.734, 8.665, 1.328]], "O": [[5.42, 0.294, 10.688], [8.492, 2.122, 3.786], [4.548, 9.395, 2.526], [1.524, 8.586, 3.345], [3.267, 1.544, 1.383], [6.526, 3.527, 5.406], [10.744, 2.079, 4.782], [10.157, 10.475, 3.587], [7.678, 4.841, 7.842], [8.198, 5.412, 4.271], [9.376, 5.711, 9.78], [8.613, 10.592, 0.196], [5.942, 4.653, 10.724], [6.136, 2.35, 1.184], [2.664, 10.739, 6.895], [1.124, 1.845, 10.125], [0.503, 3.816, 8.377], [6.715, 8.71, 7.533], [10.925, 8.362, 0.502], [9.275, 2.586, 9.769], [7.287, 8.096, 3.864], [6.936, 1.031, 5.737], [10.764, 5.205, 4.659], [6.251, 6.827, 9.261], [10.326, 1.475, 1.345], [6.773, 5.216, 2.318], [0.199, 10.096, 9.01], [8.277, 10.966, 7.732], [1.304, 10.565, 1.172], [9.882, 7.554, 4.27], [3.575, 3.772, 5.264], [2.367, 6.275, 4.814], [5.454, 6.052, 4.881], [4.099, 2.829, 9.961], [10.088, 6.056, 1.978], [0.301, 8.231, 6.748], [5.45, 0.07, 7.949], [6.317, 2.705, 8.273], [0.694, 7.09, 9.315], [2.049, 5.069, 10.484], [4.62, 7.325, 6.914], [1.738, 6.405, 1.65], [4.282, 4.597, 8.032], [10.101, 5.814, 7.139], [5.407, 3.49, 3.313], [7.139, 7.274, 0.822], [6.817, 10.862, 3.078], [2.359, 1.586, 4.61], [8.951, 2.781, 6.895], [1.586, 3.764, 3.188], [2.867, 0.103, 9.781], [2.377, 2.306, 7.619], [10.798, 4.035, 0.535], [4.668, 0.988, 4.053], [5.627, 9.677, 5.416], [8.649, 9.883, 5.566], [4.505, 8.864, 9.625], [8.12, 7.09, 6.341], [8.845, 8.834, 2.174], [4.258, 6.74, 0.576], [2.051, 5.558, 7.376], [3.897, 4.171, 1.605], [10.889, 0.297, 6.701], [9.269, 8.381, 8.897]], "Zr": [[9.163, 1.166, 5.535], [8.248, 6.742, 2.52], [8.113, 6.785, 8.384], [0.855, 6.697, 3.566], [9.838, 9.562, 7.285], [10.203, 10.315, 1.48], [6.57, 1.837, 3.761]]}}, "run_times": ["melt and quench on the learned potential PET-MAD-S 1.6 (with VASP's single points, to correct its pressure), 6 runs (99 to 102 atoms): 6,356 to 7,311 s each on 4 vCPUs (AMD EPYC).", "r²SCAN+rVV10 relaxation in VASP, 6 runs (99 to 102 atoms): 374 to 1,374 s each on 16 vCPUs (AMD EPYC, Intel Xeon).", "r²SCAN response to a field in VASP, 4 runs (99 to 102 atoms): 1,603 to 2,340 s each on 16 vCPUs (AMD EPYC, Intel Xeon).", "r²SCAN+rVV10 force constants in VASP, 4 runs (99 to 102 atoms): 609 to 1,028 s each on 16 vCPUs (AMD EPYC, Intel Xeon).", "r²SCAN+rVV10 elastic constants in VASP, 6 runs (99 to 102 atoms): 1,044 to 1,789 s each on 16 vCPUs (AMD EPYC, Intel Xeon).", "HSE06 levels in VASP, 4 runs (99 to 102 atoms): 236 to 332 s each on 16 vCPUs (AMD EPYC).", "r²SCAN optical spectrum in VASP, 4 runs (99 to 102 atoms): 750 to 1,381 s each on 16 vCPUs (AMD EPYC, Intel Xeon)."]}